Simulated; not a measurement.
{"formula": "PtRhO4", "space_group": "I4_1md", "property": "plasma frequency and Fermi velocity", "method": {"name": "r²SCAN", "program": "The DFT code and BoltzTraP2 26.3.1", "known_error": "In our tests on 28 metals, its plasma frequencies missed the measured ones by 13% in the median and were mostly too high, most of all in the magnets Fe and FeSn, at 1.7 and 2.6 times the measured."}, "notes": ["BoltzTraP2 interpolated the bands from 163 irreducible k-points. The sums over the Fermi surface are at 300 K, without spin–orbit coupling. The plasma frequency is Drude's, unscreened. All electrons are taken to have one mean free path λ, which isn't calculated. Correlations that make electrons heavier are left out.", "These are the figures of the magnetic order that is given, and can change much with that order.", "The remaining notes are on the crystal's structure and ground state.", "Without a U, r²SCAN can turn an insulating oxide or halide with moments into a metal.", "The magnetic orders were compared without spin–orbit coupling, which is strong on Rh, and can change which is lowest.", "r²SCAN can give a metal moments that are too large, or that the real one lacks, and can choose the wrong order."], "caution": "The crystal's structure or ground state is in some doubt; see the notes after the results.", "structure": {"cell": {"a": 6.384, "c": 6.258}, "sites": [["Pt", "4a", 0, 0, 0], ["Rh", "4a", 0, 0, 0.4955], ["O", "8b", 0, 0.3062, 0.4987], ["O", "8b", 0, 0.3089, 0.9974]], "relaxed_in": "r²SCAN", "starting_structure": "a calculated one from the Alexandria database"}, "values": {"plasma_frequency_eV": 2.06, "rms_fermi_velocity_1e5_m_per_s": 2.12, "resistivity_times_mean_free_path_1e-16_ohm_m2": 26.3, "lowest_plasma_frequency_eV": 1.97, "highest_plasma_frequency_eV": 2.22, "resistivity_times_mean_free_path_along_best_axis_1e-16_ohm_m2": 20.1, "resistivity_times_mean_free_path_along_worst_axis_1e-16_ohm_m2": 31.1, "spin_polarisation_of_current_percent": -53}, "ground_state": {"method": "r²SCAN", "program": "dft", "energy_above_hull_meV_per_atom": 11, "magnetic_order": "ferromagnetic", "kind_of_order_is_decided_in_this_method": false}, "notes_on_the_results": {"notes": ["The plasma frequency is 1.97 eV in the ab plane and 2.22 along c, with a root mean square of 2.06.", "The resistivity times λ is 31.1 × 10⁻¹⁶ Ω m² in the ab plane and 20.1 along c, with a harmonic mean of 26.3.", "The mean plasma frequency is 1.00 eV for the majority spin and 1.80 eV for the minority spin, which add in squares. In these sums the two spins have 0.13 and 0.26 states per eV and atom, with root-mean-square velocities of 1.79 and 2.26 × 10⁵ m/s. With one relaxation time, the current's spin polarisation is 53%, in favour of the minority spin.", "The remaining notes are on the crystal's structure and ground state.", "The magnetic order is undecided, since the lowest states are too close to rank with confidence."]}, "run_times": {"this_property": ["r²SCAN single point with band energies, 3 runs (12 atoms, 768 k-points, spin-polarised): from 30 s (bands at 320 k-points) to 33 s (bands at 163 k-points) on 16 vCPUs, summing to 95 s.", "BoltzTraP2, band interpolation and Boltzmann transport, 2 runs (12 atoms, 11 bands): 5 s (66 irreducible k-points) and 6 s (163 irreducible k-points) on 4 vCPUs (AMD EPYC).", "Together these used 26 vCPU-minutes."]}}